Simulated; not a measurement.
{"formula": "CsAl3S5", "space_group": "P2_1/c", "property": "relaxed structure and formation energy", "method": {"name": "r²SCAN+rVV10", "program": "dft"}, "notes": ["A learned potential took the relaxation's first steps, and DFT finished it. No distortion of lower symmetry was looked for, except any that an order of spins or orbitals brings, so the crystal may be unstable against one.", "The hull is built from a list of measured and predicted phases of these elements, in the same method. Most of those were relaxed by a learned potential and then loosely by DFT, which in a few left the potential's cell as it was.", "A label such as Al1 counts that element's sites, in the structure's order.", "The formation energy is relative to bcc Cs, fcc Al and orthorhombic S₈.", "Our list of phases has no other structure of this formula, so none was compared.", "The gap in r²SCAN+rVV10 is typically 20 to 30% too narrow, by our tests."], "values": {"formation_energy_eV_per_atom": -1.415, "energy_above_hull_meV_per_atom": 0, "cohesive_energy_eV_per_atom": 4.46, "band_gap_eV": 4.2, "gap_is_direct": false, "least_direct_gap_eV": 4.29, "density_g_per_cm3": 2.67, "volume_Å3_per_atom": 25.9, "magnetic_order": "none", "dimensions_of_bonding": 3, "is_polar": false, "nearest_neighbours_Å": {"Al–S": 2.19, "Cs–S": 3.58}, "neighbours": {"Cs": "9 S at 3.58 to 3.81 Å [1 more S at 4.51 Å]", "Al1, Al2 and Al3": "4 S at 2.19 to 2.33 Å [AlS₄ tetrahedron, angles 92 to 120°]", "S1 and S2": "2 Al at 2.20 to 2.24 Å (110 to 117° apart) and 3 Cs at 3.61 to 3.81 Å", "S3": "2 Al at 2.19 and 2.21 Å (110° apart) and 2 Cs at 3.61 and 3.70 Å", "S4": "3 Al (2 at 2.26 and 1 at 2.33 Å)", "S5": "3 Al (1 at 2.29, 1 at 2.31 and 1 at 2.32 Å) and 1 Cs at 3.58 Å"}, "shortest_distances_of_other_pairs_Å": {"Al–Al": 3.2}, "lowest_mixture_of_other_formulas": [{"formula": "Al2S3", "space_group": "I4_1/amd", "share_of_atoms": 0.556, "formation_energy_eV_per_atom": -1.26, "structure_is_from": "the Materials Project"}, {"formula": "CsAlS2", "space_group": "C2/c", "share_of_atoms": 0.444, "formation_energy_eV_per_atom": -1.562, "structure_is_by_analogy": true}], "energy_above_that_mixture_meV_per_atom": -21}, "structure": {"cell": {"a": 10.618, "b": 12.727, "c": 6.901, "beta": 91.24}, "sites": [["Cs", "4e", 0.1382, 0.0816, 0.3697], ["Al", "4e", 0.1662, 0.7006, 0.4825], ["Al", "4e", 0.3708, 0.0374, 0.8976], ["Al", "4e", 0.4859, 0.7229, 0.2649], ["S", "4e", 0.0632, 0.7005, 0.7625], ["S", "4e", 0.1835, 0.5361, 0.3727], ["S", "4e", 0.3371, 0.1894, 0.7516], ["S", "4e", 0.3599, 0.7138, -0.003], ["S", "4e", 0.4544, 0.0508, 0.2105]], "relaxed_in": "r²SCAN+rVV10", "before_relaxation": {"source": "a guess, made by putting other elements into another crystal's structure, and relaxing or resizing it with learned potentials", "space_group": "P2_1/c", "cell": {"a": 10.84, "b": 12.801, "c": 6.964, "beta": 91.1}, "sites": [["Cs", "4e", 0.1418, 0.0815, 0.3735], ["Al", "4e", 0.1696, 0.7004, 0.4816], ["Al", "4e", 0.3732, 0.0372, 0.8983], ["Al", "4e", 0.4827, 0.725, 0.2668], ["S", "4e", 0.0676, 0.7044, 0.7593], ["S", "4e", 0.1884, 0.5349, 0.3801], ["S", "4e", 0.3432, 0.1878, 0.7485], ["S", "4e", 0.3591, 0.7145, 0.0003], ["S", "4e", 0.4571, 0.0541, 0.2078]]}}, "notes_on_the_results": {"notes": ["Through its 4 S, Al1 shares corners with 5 Al (Al–S–Al 110 to 121°). Through its 4 S, Al2 shares an edge with 1 Al, and corners with 4 Al (Al–S–Al 104 to 117°). Through its 4 S, Al3 shares corners with 7 Al (Al–S–Al 102 to 121°). That count leaves out Cs.", "The relaxed crystal is itself among the listed phases, one built by analogy with a form of CsGa₃S₅.", "No moments survive from a start with parallel spins.", "The band gap is indirect, from the zone-boundary point k = (0.5, 0, 0) to a point near k = (0.05, 0, 0.42). The least direct gap lies at Γ. Here k is in the reciprocal axes of the conventional cell."], "on_the_method": {"known_error": "On compounds with a large volume per atom in our tests, it missed measured formation enthalpies by 0.06 eV per atom and volumes by 1.7% on average. Its competing phases and elements may have used any of our builds. Put on one zero, their energies agreed within 0.13 meV per atom in nine of ten, but about one magnetic run in fifty ended in another state."}}, "run_times": {"relaxation_and_ground_state": ["The learned potential PET-MAD, first guess at the structure, which DFT may not use (36 atoms): 11 s on 4 vCPUs (AMD EPYC).", "r²SCAN+rVV10 single point, 2 runs (36 atoms): 19 s (12 k-points, spin-polarised) and 29 s (54 k-points) on 16 vCPUs (Intel Xeon).", "r²SCAN+rVV10 relaxation (36 atoms, 12 k-points, 6 steps): 15 s on 16 vCPUs (Intel Xeon).", "r²SCAN+rVV10 single point with band energies, 3 runs (36 atoms, 12 k-points): from 17 s (bands at 20 k-points) to 34 s (bands at 54 k-points) on 16 vCPUs (Intel Xeon), summing to 82 s.", "Together these used 39 vCPU-minutes."]}}